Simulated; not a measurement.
{"formula": "La4Cd3In", "space_group": "R-3m", "property": "magnetic ground state among collinear orders", "method": {"name": "r²SCAN", "program": "dft", "known_error": "On metals with no moment on V to Ni or in an f shell in our tests, it told rightly whether a magnet has a net moment or is an antiferromagnet in 4 of 7, gave moments to 7 of 18 that have no magnetic order, and made weak magnets' moments several times too large. Its competing phases and elements may have used any of our builds. Put on one zero, their energies agreed within 0.13 meV per atom in nine of ten, but about one magnetic run in fifty ended in another state."}, "notes": ["The moments are spins alone, and a site's is that within a sphere whose radius is about 0.4 of its atom's shortest bond.", "A label such as La1 counts that element's sites, in the structure's order.", "The polarisation is averaged over about 0.1 eV."], "caution": "Some of these results are doubtful; see the notes after them.", "structure": {"cell": {"a": 5.574, "c": 27.315}, "sites": [["La", "6c", 0, 0, 0.1246], ["La", "6c", 0, 0, 0.3746], ["Cd", "3a", 0, 0, 0], ["Cd", "6c", 0, 0, 0.251], ["In", "3b", 0, 0, 0.5]], "relaxed_in": "r²SCAN", "starting_structure": "a calculated one from the Alexandria database"}, "values": {"magnetic_order": "ferromagnetic", "kind_of_order_is_decided_in_this_method": false, "net_moment_μB_per_formula_unit": 1.91, "magnetisation_T": 0.091, "site_moments_μB": {"La1": 0.2, "La2": 0.21, "Cd2": 0.05}, "spin_polarisation_at_fermi_level_percent": 20, "list_of_orders": [{"order": "parallel spins", "energy_meV_per_magnetic_atom": 0}, {"order": "no moments", "energy_meV_per_magnetic_atom": 15.7}]}, "ground_state": {"method": "r²SCAN", "program": "dft", "energy_above_hull_meV_per_atom": 5}, "notes_on_the_results": {"notes": ["A rougher run with slight opposed spins ended close enough in energy to parallel spins that those may not be the lowest, so the kind of order isn't decided.", "By their coarse meshes of k-points, the list's energies can be several meV off.", "DFT often gives a metal weak moments that the real one lacks, so this one's may not be real.", "This is the lowest state found from 18 collinear starts. The list's distances and energies, per La, are from rougher runs with fewer k-points, on the structure relaxed from parallel spins. With the full k-points, and relaxed only where that promised a gain, the best other state lies 14.2 meV per La higher. One rougher run, whose opposed spins are slight within the atomic spheres, ended 5.9 meV per La above parallel spins, and isn't counted among the other states. So parallel spins may lead by less or not at all."]}}